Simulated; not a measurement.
{"formula": "ScIrGe2", "space_group": "Immm", "property": "relaxed structure and formation energy", "method": {"name": "r²SCAN", "program": "dft", "known_error": "On alloys and other crystals with few anions or none in our tests, it missed measured formation enthalpies by 0.05 eV per atom and volumes by 1.5% on average. Its competing phases and elements may have used any of our builds. Put on one zero, their energies agreed within 0.13 meV per atom in nine of ten, but about one magnetic run in fifty ended in another state."}, "notes": ["A learned potential took the relaxation's first steps, and DFT finished it. No distortion of lower symmetry was looked for, except any that an order of spins or orbitals brings, so the crystal may be unstable against one.", "The values with spin–orbit coupling rest on a further run, with no atom moved. All the others leave it out.", "The hull is built from a list of measured and predicted phases of these elements, in the same method. Most of those were relaxed by a learned potential and then loosely by DFT, which in a few left the potential's cell as it was.", "In our tests the cohesive energies of 22 transition metals missed by 0.4 eV per atom on average, and a compound carries its elements' errors in proportion.", "The states at the Fermi level are averaged over about 0.1 eV.", "A label such as Sc1 counts that element's sites, in the structure's order.", "The formation energy is relative to hcp Sc (ferromagnetic in r²SCAN, unlike the real metal; the moments lower that metal by about 40 meV per Sc atom), fcc Ir and diamond Ge.", "Our list of phases has no other structure of this formula, so none was compared."], "structure": {"cell": {"a": 4.075, "b": 8.695, "c": 15.979}, "sites": [["Sc", "4g", 0, 0.2359, 0], ["Sc", "4i", 0, 0, 0.2034], ["Ir", "8l", 0, 0.2503, 0.3567], ["Ge", "4i", 0, 0, 0.4242], ["Ge", "4j", 0.5, 0, 0.0756], ["Ge", "8l", 0, 0.3485, 0.2056]], "relaxed_in": "r²SCAN", "before_relaxation": {"source": "a guess, made by putting other elements into another crystal's structure, and relaxing or resizing it with learned potentials", "space_group": "Immm", "cell": {"a": 4.088, "b": 8.706, "c": 15.843}, "sites": [["Sc", "4g", 0, 0.2375, 0], ["Sc", "4i", 0, 0, 0.2024], ["Ir", "8l", 0, 0.2505, 0.3564], ["Ge", "4i", 0, 0, 0.4243], ["Ge", "4j", 0.5, 0, 0.0762], ["Ge", "8l", 0, 0.3493, 0.2043]]}}, "values": {"formation_energy_eV_per_atom": -0.731, "energy_above_hull_meV_per_atom": 45, "cohesive_energy_eV_per_atom": 5.46, "band_gap_eV": 0.0, "states_at_fermi_level_per_eV_per_atom": 0.34, "unenhanced_sommerfeld_coefficient_mJ_per_K2_per_mol_of_atoms": 0.8, "density_g_per_cm3": 8.97, "volume_Å3_per_atom": 17.69, "magnetic_order": "none", "formation_energy_with_spin_orbit_eV_per_atom": -0.725, "band_gap_with_spin_orbit_eV": 0.0, "states_at_fermi_level_with_spin_orbit_per_eV_per_atom": 0.35, "dimensions_of_bonding": 3, "is_polar": false, "nearest_neighbours_Å": {"Ge–Ge": 2.41, "Ir–Ge": 2.42, "Sc–Ge": 2.83, "Sc–Ir": 3.07}, "neighbours": {"Sc1": "4 Ir at 3.07 Å and 10 Ge (4 at 3.13, 4 at 3.30 and 2 at 3.43 Å)", "Sc2": "8 Ge (4 at 2.83, 2 at 2.89 and 2 at 3.03 Å) and 6 Ir (4 at 3.13 and 2 at 3.28 Å)", "Ir": "5 Ge (2 at 2.42, 2 at 2.43 and 1 at 2.56 Å) and 5 Sc (2 at 3.07, 2 at 3.13 and 1 at 3.28 Å)", "Ge1": "1 Ge at 2.42 Å, 2 Ir at 2.43 Å and 4 Sc at 3.30 Å [4 more Ge at 3.19 Å]", "Ge2": "1 Ge at 2.41 Å, 2 Ir at 2.43 Å and 6 Sc (2 at 2.89 and 4 at 3.13 Å)", "Ge3": "3 Ir (2 at 2.42 and 1 at 2.56 Å), 1 Ge at 2.63 Å and 4 Sc (2 at 2.83, 1 at 3.03 and 1 at 3.43 Å) [4 more Ge at 3.02 to 3.19 Å]"}, "shortest_distances_of_other_pairs_Å": {"Sc–Sc": 3.84, "Ir–Ir": 3.97}, "lowest_mixture_of_other_formulas": [{"formula": "ScIrGe", "space_group": "Pnma", "share_of_atoms": 0.75, "formation_energy_eV_per_atom": -1.035, "structure_is_from": "the Materials Project"}, {"formula": "Ge", "share_of_atoms": 0.25}], "energy_above_that_mixture_meV_per_atom": 45}, "notes_on_the_results": {"notes": ["The relaxed crystal is itself among the listed phases, one built by analogy with a form of YIrGe₂.", "No lower state came from starting with parallel or opposed spins."]}, "run_times": {"relaxation_and_ground_state": ["The learned potential PET-MAD, first guess at the structure, which DFT may not use (16 atoms): 17 s on 4 vCPUs (AMD EPYC).", "r²SCAN single point, 4 runs (16 atoms): from 25 s (135 k-points, light settings) to 31 s (160 k-points, light settings) on 4 vCPUs (Intel Xeon), summing to 1.9 min.", "r²SCAN single point, 9 runs: from 10 s (16 atoms, 135 k-points, spin-polarised, light settings) to 55 s (32 atoms, 72 k-points, spin-polarised, light settings) on 16 vCPUs, summing to 3.3 min.", "r²SCAN relaxation (16 atoms, 135 k-points, 5 steps): 11 s on 16 vCPUs (AMD EPYC).", "r²SCAN single point with band energies (16 atoms, 192 k-points, bands at 176 k-points): 19 s on 16 vCPUs (AMD EPYC).", "r²SCAN single point with density of states (16 atoms, 80 k-points, 640-point k-mesh for the density of states): 11 s on 16 vCPUs (AMD EPYC).", "r²SCAN+SOC single point with density of states (16 atoms, 80 k-points, 640-point k-mesh for the density of states): 82 s on 16 vCPUs (Intel Xeon).", "Together these used 94 vCPU-minutes."]}}